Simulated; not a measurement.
{"formula": "CsH2PO4", "space_group": "P2_1/c", "property": "band gap", "method": {"name": "HSE06, without phonons or spin–orbit coupling, but for the values that name the coupling", "program": "dft"}, "notes": ["Coordinates of k are in the reciprocal axes of the conventional cell."], "values": {"band_gap_eV": 7.07, "gap_type": "indirect", "valence_top_at": "zone-boundary point k = (0.5, 0, 0)", "conduction_bottom_at": "Γ", "least_direct_gap_eV": 7.15, "least_direct_gap_at": "Γ", "band_gap_with_spin_orbit_eV": 7.07}, "structure": {"cell": {"a": 4.917, "b": 6.309, "c": 15.835, "beta": 107.21}, "sites": [["Cs", "4e", 0.2416, 0.2482, 0.3826], ["H", "4e", 0.1772, 0.7425, 0.4271], ["H", "4e", 0.4581, 0.0178, 0.7361], ["P", "4e", 0.2902, 0.236, 0.1311], ["O", "4e", 0.0002, 0.2458, 0.054], ["O", "4e", 0.2817, 0.0525, 0.6841], ["O", "4e", 0.2916, 0.0448, 0.1891], ["O", "4e", 0.4756, 0.7433, 0.412]], "relaxed_in": "r²SCAN", "starting_structure": "a calculated one from the Materials Project"}, "ground_state": {"method": "r²SCAN", "program": "dft", "energy_above_hull_meV_per_atom": 0, "band_gap_eV": 5.97, "magnetic_order": "none"}, "notes_on_the_results": {"notes": ["Spin–orbit coupling doesn't change the gap in r²SCAN on this structure, and so is taken not to change HSE06's."], "on_the_method": {"known_error": "In our tests on 19 crystals other than halides to which it gave over 6 eV, HSE06 missed the measured gap, mostly an edge of absorption, by 0.65 eV on average, and was usually too narrow."}}, "run_times": {"this_property": ["HSE06 single point with band energies (32 atoms, 18 k-points, bands at 6 k-points): 27 s on 16 vCPUs (AMD EPYC).", "r²SCAN+SOC single point with band energies (32 atoms, 24 k-points, with a search for the band edges over many further k-points): 15 s on 16 vCPUs (AMD EPYC).", "Together these used 11 vCPU-minutes.", "Of these, the runs added for a study of the band edges with spin–orbit coupling (methods run: r²SCAN+SOC) used 4.0 vCPU-minutes.", "A calculation may also rest on runs that weren't added for it."]}}